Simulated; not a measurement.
{"formula": "K2Ba2NpO6", "space_group": "C2/m", "property": "electric field gradients and quadrupole couplings", "method": {"name": "r²SCAN+U (U = 1 eV on Np)", "program": "dft", "known_error": "In our tests on 74 crystals, none a known magnet or with a U, 83 quadrupole couplings lay typically 10% from the measured ones, but small ones can be far off, and in four salts with nearly degenerate d orbitals Fe's Mössbauer splittings were mostly 1.6 to 3 times too large."}, "notes": ["The gradients are for atoms at rest. Vzz is the tensor's principal value of largest size. A coupling is the size of eQVzz/h, for the isotope's tabulated quadrupole moment Q (Stone, IAEA, INDC(NDS)-0833, 2021). A site's number counts its element's sites in the structure's order.", "Spin–orbit coupling is left out, which can move the gradients at and beside Np. In our tests it moved some heavy elements' by next to nothing, and Bi's in Bi₂Se₃ by over half.", "The gradients are those of the magnetic state, whose order, uneven filling of the orbitals or slight distortion can give a site a gradient or an asymmetry that the structure's symmetry forbids. Where it makes a site's atoms differ, the largest is given. An NQR line leaves out the hyperfine field of that order, which would split it.", "The remaining notes are on the crystal's structure and ground state.", "The ground state's moments on neptunium are the spins alone, without the orbital moments that spin–orbit coupling brings. The real moments on neptunium, and their order, may be quite different, or they may vanish.", "With spin–orbit coupling a gap in r²SCAN+U is usually too narrow, so it needn't be nearer the real one than the gap without.", "r²SCAN+U can choose the wrong magnetic order, or give one to a crystal that really has none."], "caution": "The crystal's structure or ground state is in some doubt; see the notes after the results.", "values": {"sites": {"K": {"Vzz_1e21_V_per_m2": -3.89, "asymmetry": 0.14, "Vzz_axis": "at 59° to its shortest bond (to O)", "isotope": "39K", "quadrupole_coupling_size_MHz": 5.67, "highest_NQR_line_MHz": 2.85}, "Ba": {"Vzz_1e21_V_per_m2": 17.0, "asymmetry": 0.47, "isotope": "137Ba", "quadrupole_coupling_size_MHz": 97.1, "highest_NQR_line_MHz": 50.3}, "Np": {"Vzz_1e21_V_per_m2": null}, "O1": {"Vzz_1e21_V_per_m2": 2.42, "asymmetry": 0.07, "isotope": "17O", "quadrupole_coupling_size_MHz": 1.5, "highest_NQR_line_MHz": 0.448}, "O2": {"Vzz_1e21_V_per_m2": 2.9, "asymmetry": 0.05, "isotope": "17O", "quadrupole_coupling_size_MHz": 1.8, "highest_NQR_line_MHz": 0.539}}}, "structure": {"cell": {"a": 6.676, "b": 11.092, "c": 6.564, "beta": 106.15}, "sites": [["K", "4g", 0, 0.1553, 0], ["Ba", "4h", 0, 0.3385, 0.5], ["Np", "2c", 0, 0, 0.5], ["O", "4i", 0.1998, 0, 0.3097], ["O", "8j", 0.1804, 0.1393, 0.6763]], "relaxed_in": "r²SCAN+U (U = 1 eV on Np)", "starting_structure": "a calculated one from the Alexandria database"}, "ground_state": {"method": "r²SCAN+U", "program": "dft", "energy_above_hull_meV_per_atom": 46, "magnetic_order": "ferromagnetic", "kind_of_order_is_decided_in_this_method": false}, "notes_on_the_results": {"notes": ["In 10²¹ V/m², Vzz comes out as +26.2 (asymmetry 0.63) at Np. That isn't given as a value, since the f shell may be partly filled, and this calculation can't be relied on for which of its orbitals are filled.", "The remaining notes are on the crystal's structure and ground state.", "The magnetic order is undecided, since the lowest states are too close to rank with confidence.", "The gap depends on the order: in r²SCAN+U and on the same k-points, another state, with opposed spins and no net moment, has a gap that is 0.07 eV wider.", "The electrons with a U may settle in several states, and this is the lowest that a search found in this cell."]}, "run_times": {"this_property": ["r²SCAN+U single point with electric field gradients (11 atoms, 192 k-points, spin-polarised): 39 s on 16 vCPUs (Intel Xeon)."]}}